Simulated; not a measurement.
{"formula": "YFePdSi2", "space_group": "I-4m2", "property": "orbital make-up of the electronic states", "method": {"name": "r²SCAN, with Löwdin's projections of the states", "program": "our DFT code", "known_error": "In our tests on 61 crystals, our DFT code and VASP agreed within 0.05 eV on a centre and 1 point on a share nine times in ten, but another choice of orbitals often changes a share by 10 to 60% of itself, and typically moves a centre by 0.1 eV, or by 0.3 for an early metal's d and 0.7 for a metal's p."}, "notes": ["Our DFT code projects the states on free atoms' orbitals, made orthogonal by Löwdin's method, and our own script averages over energy, so counts and shares are approximate.", "A shell's centre is the mean energy of the middle 80% of its filled states, over all its element's atoms, and its marks are the means around their 10% and 90% points. Its count includes its share of the bonds, so a formally empty shell has one too.", "Energies are from the Fermi level, and states are counted down to −12 eV, or −17 for Y 4d and Si 3p. A shell may have gaps between its marks, so its centre is a mean and needn't be a level. Weight in a distant band can pull a mark far out, and the centre too.", "Densities of states are of both spins, and are converged to about 5%, except beside narrow peaks and in dips. Those at the Fermi level are averaged over about 0.1 eV, so beside a steep edge they take in its tail.", "The rest of the states lies in shells that aren't named, such as most elements' outer s, or in no orbital, as between the atoms. Most metals' empty p shells aren't projected on, so their neighbours' counts and shares take in part of that weight.", "The d shell of Y is wide enough to take in part of the neighbours' states, so its weight in the filled states and at the Fermi level can be too high.", "The remaining notes are on the crystal's structure and ground state.", "r²SCAN puts the magnetic metals Cr, Fe and Co too low in energy beside many of their compounds, so one that has been made can seem unstable, most of all where that element is among its competing phases.", "r²SCAN can give a metal moments that are too large, or that the real one lacks, and can choose the wrong order."], "values": {"filled_shells": {"Y 4d": {"electrons_per_atom": 2.1, "centre_eV": -2.66, "lower_mark_eV": -7.8, "upper_mark_eV": -0.3}, "Fe 3d": {"electrons_per_atom": 6.8, "centre_eV": -2.16, "lower_mark_eV": -4.0, "upper_mark_eV": -0.4}, "Pd 4d": {"electrons_per_atom": 9.2, "centre_eV": -4.24, "lower_mark_eV": -5.8, "upper_mark_eV": -2.0}, "Si 3p": {"electrons_per_atom": 3.1, "centre_eV": -3.52, "lower_mark_eV": -6.4, "upper_mark_eV": -1.0}}, "states_at_the_fermi_level_per_eV_per_atom": 0.63, "mean_states_per_eV_per_atom_in_ranges_from_the_fermi_level": {"−1.5 to 0 eV": 0.68, "−0.3 to 0 eV": 0.73, "0 to 0.3 eV": 0.47, "0 to 1.5 eV": 0.4}, "shares_at_the_fermi_level_percent": {"Fe 3d": 48, "Y 4d": 21, "Si 3p": 15, "Pd 4d": 7, "the rest": 9}, "states_at_the_fermi_level_per_eV_per_atom_of_its_element": {"Y 4d": 0.67, "Fe 3d": 1.52, "Pd 4d": 0.23, "Si 3p": 0.23}}, "structure": {"cell": {"a": 4.083, "c": 9.801}, "sites": [["Y", "2a", 0, 0, 0], ["Fe", "2c", 0, 0.5, 0.25], ["Pd", "2d", 0, 0.5, 0.75], ["Si", "4e", 0, 0, 0.377]], "relaxed_in": "r²SCAN", "starting_structure": "a calculated one from the Open Quantum Materials Database"}, "ground_state": {"method": "r²SCAN", "program": "our DFT code", "energy_above_hull_meV_per_atom": 26, "magnetic_order": "antiferromagnetic"}, "notes_on_the_results": {"notes": ["Within 1.5 eV of the Fermi level the density of states, per eV and atom and averaged over about 0.1 eV, is highest (0.76) at −0.45 eV. Within 1.5 eV of the Fermi level it is lowest (0.29) at +1.20 eV."]}, "run_times": {"this_property": ["Our DFT code, r²SCAN single point with density of states (10 atoms, 294 k-points, 2,028-point k-mesh for the density of states, spin-polarised): 1.8 min on 16 vCPUs (AMD EPYC)."]}}